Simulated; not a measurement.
{"formula": "Li5CrCl8", "space_group": "Cmmm", "property": "relaxed structure and formation energy", "method": {"name": "r²SCAN+U (U = 1 eV on Cr)", "program": "dft", "known_error": "On oxides and halides with a U in our tests, it missed measured formation enthalpies by 0.03 eV per atom and volumes by 1% on average. Its competing phases and elements may have used one too. Put on one zero, their energies agreed within 0.13 meV per atom in nine of ten, but about one magnetic run in fifty ended in another state."}, "notes": ["A learned potential took the relaxation's first steps, and DFT finished it. No distortion of lower symmetry was looked for, except any that an order of spins or orbitals brings, so the crystal may be unstable against one.", "The hull is built from a list of measured and predicted phases of these elements, in the same method. Most of those were relaxed by a learned potential and then loosely by DFT, which in a few left the potential's cell as it was.", "The energies of the metals with a U, and of O₂, F₂ and Cl₂, each have a shift that is fitted to measured formation enthalpies.", "A label such as Li1 counts that element's sites, in the structure's order.", "The formation energy is relative to bcc Li, Cr's fitted energy and Cl₂'s fitted energy.", "Our list of phases has no other structure of this formula, so none was compared.", "In our tests on five chlorides and bromides, the gap in r²SCAN with a U was up to 1.5 eV too narrow.", "r²SCAN+U can choose the wrong magnetic order, or give one to a crystal that really has none."], "caution": "Some of these results are doubtful; see the notes after them.", "values": {"formation_energy_eV_per_atom": -1.88, "energy_above_hull_meV_per_atom": 0, "band_gap_eV": 3.0, "gap_is_direct": false, "least_direct_gap_eV": 3.11, "density_g_per_cm3": 2.31, "volume_Å3_per_atom": 18.99, "magnetic_order": "ferromagnetic", "kind_of_order_is_decided_in_this_method": false, "net_moment_μB_per_formula_unit": 3.0, "dimensions_of_bonding": 3, "is_polar": false, "nearest_neighbours_Å": {"Cr–Cl": 2.36, "Li–Cl": 2.47}, "neighbours": {"Li1": "6 Cl (2 at 2.52 and 4 at 2.56 Å) [LiCl₆ octahedron, angles 81 to 99°]", "Li2": "6 Cl (2 at 2.47, 2 at 2.56 and 2 at 2.65 Å) [LiCl₆ octahedron, angles 80 to 97°]", "Cr": "6 Cl (4 at 2.36 and 2 at 2.37 Å) [CrCl₆ octahedron]", "Cl1": "5 Li (4 at 2.47 and 1 at 2.52 Å)", "Cl2": "1 Cr at 2.37 Å and 4 Li at 2.65 Å", "Cl3": "1 Cr at 2.36 Å and 3 Li at 2.56 Å"}, "shortest_distances_of_other_pairs_Å": {"Li–Li": 3.37, "Li–Cr": 3.61}, "lowest_mixture_of_other_formulas": [{"formula": "LiCl", "space_group": "Fm-3m", "share_of_atoms": 0.714, "formation_energy_eV_per_atom": -2.059, "structure_is_from": "the Materials Project"}, {"formula": "CrCl3", "space_group": "R-3", "share_of_atoms": 0.286, "formation_energy_eV_per_atom": -1.42, "structure_is_from": "the Materials Project"}], "energy_above_that_mixture_meV_per_atom": -4}, "structure": {"cell": {"a": 7.239, "b": 10.158, "c": 7.229}, "sites": [["Li", "2a", 0, 0, 0], ["Li", "8m", 0.25, 0.25, 0.233], ["Cr", "2d", 0, 0, 0.5], ["Cl", "4i", 0, 0.2482, 0], ["Cl", "4j", 0, 0.233, 0.5], ["Cl", "8o", 0.2303, 0, 0.2683]], "relaxed_in": "r²SCAN+U (U = 1 eV on Cr)", "before_relaxation": {"source": "a calculated one from the Materials Project", "space_group": "Cmmm", "cell": {"a": 7.207, "b": 10.116, "c": 7.205}, "sites": [["Li", "2a", 0, 0, 0], ["Li", "8m", 0.25, 0.25, 0.2338], ["Cr", "2d", 0, 0, 0.5], ["Cl", "4i", 0, 0.248, 0], ["Cl", "4j", 0, 0.2334, 0.5], ["Cl", "8o", 0.2306, 0, 0.268]]}}, "notes_on_the_results": {"notes": ["Another state ties with parallel spins, which are shown by convention.", "The lowest orders that were compared lie within 1 meV per magnetic atom of each other, so in this method the crystal would order only below about 10 K, if at all, unless other pairs of spins couple more strongly.", "Through its 6 Cl, Li1 shares edges with 8 Li and 2 Cr. Through its 6 Cl, Li2 shares edges with 6 Li and 2 Cr, and corners with 6 Li (Li–Cl–Li 167 to 179°). Through its 6 Cl, Cr shares edges with 10 Li.", "The relaxed crystal is itself among the listed phases, one from the Materials Project, and the Materials Project or the COD lists a sample in its space group.", "The magnetic order is undecided, since the lowest states are too close to rank with confidence.", "The gap depends on the order: in r²SCAN+U and on the same k-points, another state, with opposed spins and no net moment, has a gap that is 0.07 eV wider.", "Occupations of the d shells' natural orbitals, out of 1 for each spin, with U = 1 eV on Cr: Cr, majority 0.99 × 3, 0.38, 0.37 and minority 0.26, 0.25, 0.08, 0.07 × 2.", "The band gap is indirect, from the zone-boundary point k = (0.5, 0.5, 0) to the zone-boundary point k = (0.5, 0.5, 0.5). Both edges of the gap belong to the majority spin. The least direct gap within one spin lies at the zone-boundary point k = (0.5, 0.5, 0). Here k is in the reciprocal axes of the conventional cell."]}, "run_times": {"relaxation_and_ground_state": ["r²SCAN+U single point, 7 runs (spin-polarised): from 9 s (14 atoms, 64 k-points, light settings) to 17 s (28 atoms, 24 k-points, light settings) on 4 vCPUs (AMD EPYC), summing to 89 s.", "r²SCAN+U single point, 5 runs (spin-polarised): from 7 s (14 atoms, 144 k-points) to 13 s (28 atoms, 72 k-points) on 16 vCPUs (AMD EPYC), summing to 48 s.", "r²SCAN+U relaxation (14 atoms, 48 k-points, spin-polarised, 4 steps): 8 s on 16 vCPUs (AMD EPYC).", "r²SCAN+U single point (14 atoms, 48 k-points, light settings): 13 s on 4 vCPUs (AMD EPYC).", "r²SCAN+U single point with band energies, 3 runs (14 atoms, 144 k-points, spin-polarised): from 9 s (bands at 10 k-points) to 14 s (bands at 32 k-points) on 16 vCPUs (AMD EPYC), summing to 35 s.", "Together these used 31 vCPU-minutes."]}}